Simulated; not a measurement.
{"formula": "CsGaVF6", "space_group": "P312", "property": "refractive index and optical absorption", "method": {"name": "r²SCAN+U by independent particles, moved to HSE06's gap, without excitons, local fields, phonons or spin–orbit coupling", "program": "dft", "known_error": "We have no test on magnets, and in our tests on 54 other crystals with direct gaps over 1.2 eV, it missed the refractive index measured below the gap by 3% on average."}, "notes": ["In a magnet one shift for all transitions is crude, and those within an ion's own shell, which colour many such crystals, are missing.", "The onsets share the error of HSE06's gap. In our tests on 44 magnetic insulators of 3d metals, HSE06 missed the measured gap, mostly an edge of absorption, by 0.7 eV on average, and was usually too wide.", "The remaining notes are on the crystal's structure and ground state.", "In our tests on five chlorides and bromides, the gap in r²SCAN with a U was up to 1.5 eV too narrow. We have tested no fluoride, whose gap may be several eV too narrow.", "r²SCAN+U can choose the wrong magnetic order, or give one to a crystal that really has none."], "caution": "The crystal's structure or ground state is in some doubt; see the notes after the results.", "values": {"refractive_index_at_long_wavelengths": 1.44, "electronic_permittivity": 2.07, "refractive_index_at_589_nm": 1.45, "birefringence_at_long_wavelengths": 0.004, "birefringence_at_589_nm": 0.004, "abbe_number": 68, "onset_of_direct_absorption_at_1_per_μm_eV": 4.75, "onset_above_band_gap_eV": 1.65, "onset_of_direct_absorption_at_10_per_μm_eV": 8.92, "direct_absorption_at_589_nm_per_μm": 0, "efficiency_of_an_ideal_solar_cell_0.5_μm_thick_by_direct_absorption_percent": 0.3}, "structure": {"cell": {"a": 5.374, "c": 6.5}, "sites": [["Cs", "1a", 0, 0, 0], ["Ga", "1d", "1/3", "2/3", 0.5], ["V", "1f", "2/3", "1/3", 0.5], ["F", "6l", 0.0262, 0.3895, 0.3357]], "relaxed_in": "r²SCAN+U (U = 1 eV on V)", "starting_structure": "a calculated one from the Alexandria database"}, "ground_state": {"method": "r²SCAN+U", "program": "dft", "energy_above_hull_meV_per_atom": 32, "magnetic_order": "antiferromagnetic", "kind_of_order_is_decided_in_this_method": false}, "notes_on_the_results": {"notes": ["Every transition is moved up by 0.91 eV, which makes the least direct gap 3.12 eV, as in HSE06. That is also its band gap, to within 0.02 eV.", "The transition across r²SCAN+U's least direct gap is forbidden or nearly so: its Kane energy 2|p|²/m is under 0.01 eV. No transition at that point up to 3.0 eV higher has a mean Kane energy of 1 eV.", "Direct absorption that is under 1 per μm, but can still matter in a thick piece, begins at the least direct gap of 3.12 eV.", "Some polarisation reaches 1 per μm at 4.69 eV, and each has done so by 5.01 eV. But they don't all reach it at once until 7.25 eV. By axis, it is first reached at 4.70 eV across c and 5.00 eV along c.", "Sunlight (AM1.5G) offers 1.3 mA/cm² above the band gap of 3.10 eV, of which a film 500 nm thick on a mirror, with no reflection at its front, absorbs 0.1. With only the radiative loss of a perfect absorber with that gap, a film's efficiency would be 0.3%.", "The remaining notes are on the crystal's structure and ground state.", "The magnetic order is undecided, since the lowest states are too close to rank with confidence.", "The gap depends on the order: in r²SCAN+U and on the same k-points, another state, with a net moment of 3.0 μB per formula unit, has a gap that is 0.06 eV narrower."]}, "run_times": {"this_property": ["HSE06 single point with band energies (18 atoms, 24 k-points, bands at 5 k-points, spin-polarised): 50 s on 16 vCPUs (AMD EPYC).", "r²SCAN+U single point with independent-particle optics (18 atoms, 162 k-points, 152 bands, k·p interpolation between the k-points, spin-polarised): 3.4 min on 16 vCPUs (Intel Xeon).", "r²SCAN+U single point with independent-particle optics (18 atoms, 162 k-points, 1 k-point for the optics, 38 empty bands, spin-polarised): 43 s on 16 vCPUs (AMD EPYC).", "Together these used 79 vCPU-minutes."]}}